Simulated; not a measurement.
{"formula": "HfNiAs", "space_group": "P-6m2", "property": "orbital make-up of the electronic states", "method": {"name": "r²SCAN, with Löwdin's projections of the states", "program": "our DFT code", "known_error": "In our tests on 61 crystals, our DFT code and VASP agreed within 0.05 eV on a centre and 1 point on a share nine times in ten, but another choice of orbitals often changes a share by 10 to 60% of itself, and typically moves a centre by 0.1 eV, or by 0.3 for an early metal's d and 0.7 for a metal's p."}, "notes": ["Our DFT code projects the states on free atoms' orbitals, made orthogonal by Löwdin's method, and our own script averages over energy, so counts and shares are approximate.", "A shell's centre is the mean energy of the middle 80% of its filled states, over all its element's atoms, and its marks are the means around their 10% and 90% points. Its count includes its share of the bonds, so a formally empty shell has one too.", "Energies are from the Fermi level, and states are counted down to −12 eV, or −17 for Hf 5d, As 4s and As 4p. A shell may have gaps between its marks, so its centre is a mean and needn't be a level. Weight in a distant band can pull a mark far out, and the centre too.", "Densities of states are of both spins, and are converged to about 5%, except beside narrow peaks and in dips. Those at the Fermi level are averaged over about 0.1 eV, so beside a steep edge they take in its tail.", "The rest of the states lies in shells that aren't named, such as most elements' outer s, or in no orbital, as between the atoms. Most metals' empty p shells aren't projected on, so their neighbours' counts and shares take in part of that weight.", "These states are calculated without spin–orbit coupling, which would split Hf 5d."], "structure": {"cell": {"a": 3.878, "c": 3.586}, "sites": [["Hf", "1a", 0, 0, 0], ["Ni", "1d", "1/3", "2/3", 0.5], ["As", "1f", "2/3", "1/3", 0.5]], "relaxed_in": "r²SCAN", "starting_structure": "a calculated one from the Alexandria database"}, "values": {"filled_shells": {"Hf 5d": {"electrons_per_atom": 3.2, "centre_eV": -3.0, "lower_mark_eV": -8.4, "upper_mark_eV": -0.4}, "Ni 3d": {"electrons_per_atom": 8.8, "centre_eV": -2.45, "lower_mark_eV": -4.4, "upper_mark_eV": -1.2}, "As 4s": {"electrons_per_atom": 1.5, "centre_eV": -12.71, "lower_mark_eV": -13.5, "upper_mark_eV": -9.2}, "As 4p": {"electrons_per_atom": 3.8, "centre_eV": -4.87, "lower_mark_eV": -6.9, "upper_mark_eV": -1.6}}, "states_at_the_fermi_level_per_eV_per_atom": 0.59, "mean_states_per_eV_per_atom_in_ranges_from_the_fermi_level": {"−1.5 to 0 eV": 0.65, "−0.3 to 0 eV": 0.54, "0 to 0.3 eV": 0.52, "0 to 1.5 eV": 0.28}, "shares_at_the_fermi_level_percent": {"Hf 5d": 58, "Ni 3d": 29, "As 4p": 5, "As 4s": 1, "the rest": 7}, "states_at_the_fermi_level_per_eV_per_atom_of_its_element": {"Hf 5d": 1.03, "Ni 3d": 0.51, "As 4s": 0.013, "As 4p": 0.08}}, "ground_state": {"method": "r²SCAN", "program": "our DFT code", "energy_above_hull_meV_per_atom": 27, "magnetic_order": "none"}, "notes_on_the_results": {"notes": ["Within 1.5 eV of the Fermi level the density of states, per eV and atom and averaged over about 0.1 eV, is highest (1.54) at the lower end of that range. Within 1.5 eV of the Fermi level it is lowest (0.060) at +1.00 eV.", "The remaining notes are on the crystal's structure and ground state.", "The crystal lies 27 meV per atom above another structure of this formula, one from Alexandria in space group P6_3/mmc."]}, "run_times": {"this_property": ["Our DFT code, r²SCAN single point with density of states (3 atoms, 1,210 k-points, 7,200-point k-mesh for the density of states): 39 s on 4 vCPUs (Intel Xeon)."]}}